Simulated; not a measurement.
{"formula": "Ag3NbTe2Se2", "space_group": "Cmm2", "property": "relaxed structure and formation energy", "method": {"name": "r²SCAN+rVV10", "program": "dft", "known_error": "On compounds with a large volume per atom in our tests, it missed measured formation enthalpies by 0.06 eV per atom and volumes by 1.7% on average. Its competing phases and elements may have used any of our builds. Put on one zero, their energies agreed within 0.13 meV per atom in nine of ten, but about one magnetic run in fifty ended in another state."}, "notes": ["A learned potential took the relaxation's first steps, and DFT finished it. No distortion of lower symmetry was looked for, except any that an order of spins or orbitals brings, so the crystal may be unstable against one.", "The values with spin–orbit coupling rest on a further run, with no atom moved. All the others leave it out.", "The hull is built from a list of measured and predicted phases of these elements, in the same method. Most of those were relaxed by a learned potential and then loosely by DFT, which in a few left the potential's cell as it was.", "In our tests the cohesive energies of 22 transition metals missed by 0.4 eV per atom on average, and a compound carries its elements' errors in proportion.", "A label such as Ag1 counts that element's sites, in the structure's order.", "The formation energy is relative to fcc Ag, bcc Nb, trigonal Te and trigonal Se.", "Our list of phases has no other structure of this formula, so none was compared.", "r²SCAN+rVV10 puts Cu's and Ag's filled d levels too high, so such a compound's gap is typically 0.6 to 1.1 eV too narrow, and can close."], "structure": {"cell": {"a": 8.57, "b": 9.068, "c": 6.213}, "sites": [["Ag", "2a", 0, 0, 0], ["Ag", "4c", 0.25, 0.25, 0.4936], ["Nb", "2a", 0, 0, 0.499], ["Te", "4d", 0.2607, 0, 0.2481], ["Se", "4e", 0, 0.2218, 0.7291]], "relaxed_in": "r²SCAN+rVV10", "before_relaxation": {"source": "a calculated one, made by putting other elements into a structure from the Materials Project or the Crystallography Open Database and relaxing it with the learned potential PET-OMat", "space_group": "Cmm2", "cell": {"a": 8.677, "b": 9.27, "c": 6.328}, "sites": [["Ag", "2a", 0, 0, 0], ["Ag", "4c", 0.25, 0.25, 0.4961], ["Nb", "2a", 0, 0, 0.5023], ["Te", "4d", 0.2578, 0, 0.2558], ["Se", "4e", 0, 0.2183, 0.7298]]}}, "values": {"formation_energy_eV_per_atom": -0.348, "energy_above_hull_meV_per_atom": 75, "cohesive_energy_eV_per_atom": 3.68, "band_gap_eV": 1.19, "gap_is_direct": false, "least_direct_gap_eV": 1.68, "density_g_per_cm3": 5.71, "volume_Å3_per_atom": 30.18, "magnetic_order": "none", "formation_energy_with_spin_orbit_eV_per_atom": -0.345, "band_gap_with_spin_orbit_eV": 1.13, "least_direct_gap_with_spin_orbit_eV": 1.65, "dimensions_of_bonding": 3, "is_polar": true, "nearest_neighbours_Å": {"Nb–Se": 2.47, "Ag–Se": 2.61, "Ag–Te": 2.71}, "neighbours": {"Ag1": "2 Se at 2.62 Å, 2 Te at 2.71 Å and 2 Nb at 3.10 and 3.11 Å [AgSe₂Te₂ tetrahedron, angles 100 to 111°]", "Ag2": "2 Se at 2.61 Å, 2 Te at 2.73 Å and 2 Nb at 3.12 Å [AgSe₂Te₂ tetrahedron, angles 105 to 112°]", "Nb": "2 Se at 2.47 Å (109° apart), 2 Te at 2.72 Å and 6 Ag (1 at 3.10, 1 at 3.11 and 4 at 3.12 Å) [NbSe₂Te₂ tetrahedron]", "Te": "3 Ag (1 at 2.71 and 2 at 2.73 Å) and 1 Nb at 2.72 Å", "Se": "1 Nb at 2.47 Å and 3 Ag (2 at 2.61 and 1 at 2.62 Å)"}, "lowest_mixture_of_other_formulas": [{"formula": "Ag2Te", "space_group": "P2_1/c", "share_of_atoms": 0.562, "formation_energy_eV_per_atom": -0.081, "structure_is_from": "the Materials Project"}, {"formula": "NbSe2", "space_group": "P6_3/mmc", "share_of_atoms": 0.375, "formation_energy_eV_per_atom": -1.009, "structure_is_from": "the Materials Project"}, {"formula": "Te", "share_of_atoms": 0.062}], "energy_above_that_mixture_meV_per_atom": 75}, "notes_on_the_results": {"notes": ["Through its 2 Te and 2 Se, each Ag shares edges with 2 Nb, and corners with 8 Ag (Ag–Te/Se–Ag 107 to 116°). Through its 2 Te and 2 Se, Nb shares edges with 6 Ag.", "No moments survive from a start with parallel spins.", "The band gap is indirect, from the zone-boundary point k = (0, 1, 0.5) to the zone-boundary point k = (0, 0, 0.5). The least direct gap lies at a point near k = (0, 1, 0.2). Here k is in the reciprocal axes of the conventional cell."]}, "run_times": {"relaxation_and_ground_state": ["The learned potential PET-MAD, first guess at the structure, which DFT may not use (8 atoms): 15 s on 4 vCPUs (Intel Xeon).", "r²SCAN+rVV10 single point, 3 runs (8 atoms): from 10 s (32 k-points) to 20 s (150 k-points) on 4 vCPUs (AMD EPYC), summing to 50 s.", "r²SCAN+rVV10 relaxation (8 atoms, 36 k-points, 7 steps): 22 s on 4 vCPUs (AMD EPYC).", "r²SCAN+rVV10 single point with band energies, 3 runs (8 atoms, 36 k-points): from 10 s (bands at 7 k-points) to 37 s (bands at 71 k-points) on 4 vCPUs (AMD EPYC), summing to 65 s.", "r²SCAN+rVV10+SOC single point with band energies (8 atoms, 32 k-points, bands at 11 k-points): 15 s on 16 vCPUs (AMD EPYC).", "Together these used 14 vCPU-minutes."]}}